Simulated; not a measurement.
{"formula": "RhO2", "space_group": "Pa-3", "property": "relaxed structure and formation energy", "method": {"name": "r²SCAN", "program": "dft", "known_error": "On oxides and halides in our tests, it missed measured formation enthalpies by 0.07 eV per atom and volumes by 1% on average. Its competing phases and elements may have used one too. Put on one zero, their energies agreed within 0.13 meV per atom in nine of ten, but about one magnetic run in fifty ended in another state."}, "notes": ["A learned potential took the relaxation's first steps, and DFT finished it. No distortion of lower symmetry was looked for, except any that an order of spins or orbitals brings, so the crystal may be unstable against one.", "The hull is built from a list of measured and predicted phases of these elements, in the same method. Most of those were relaxed by a learned potential and then loosely by DFT, which in a few left the potential's cell as it was.", "In our tests the cohesive energies of 22 transition metals missed by 0.4 eV per atom on average, and a compound carries its elements' errors in proportion.", "The states at the Fermi level are averaged over about 0.1 eV.", "The formation energy is relative to fcc Rh and O₂ molecules.", "Without a U, r²SCAN can turn an insulating oxide or halide with moments into a metal.", "The calculation leaves out spin–orbit coupling, which is strong on Rh, and can change or remove the moments, and with them the order and any gap.", "r²SCAN can give a metal moments that are too large, or that the real one lacks, and can choose the wrong order."], "structure": {"cell": {"a": 4.843}, "sites": [["Rh", "4a", 0, 0, 0], ["O", "8c", 0.3527, 0.3527, 0.3527]], "relaxed_in": "r²SCAN", "before_relaxation": {"source": "a calculated one from the Open Quantum Materials Database", "space_group": "Pa-3", "cell": {"a": 4.86}, "sites": [["Rh", "4a", 0, 0, 0], ["O", "8c", 0.3562, 0.3562, 0.3562]]}}, "values": {"formation_energy_eV_per_atom": -0.9, "energy_above_hull_meV_per_atom": 56, "cohesive_energy_eV_per_atom": 4.61, "band_gap_eV": 0.0, "states_at_fermi_level_per_eV_per_atom": 0.33, "unenhanced_sommerfeld_coefficient_mJ_per_K2_per_mol_of_atoms": 0.79, "density_g_per_cm3": 7.89, "volume_Å3_per_atom": 9.46, "magnetic_order": "ferromagnetic", "kind_of_order_is_decided_in_this_method": true, "net_moment_μB_per_formula_unit": 0.79, "dimensions_of_bonding": 3, "is_polar": false, "nearest_neighbours_Å": {"Rh–O": 1.98}, "neighbours": {"Rh": "6 O at 1.98 Å [RhO₆ octahedron, angles 83 to 97°]", "O": "3 Rh at 1.98 Å"}, "shortest_distances_of_other_pairs_Å": {"Rh–Rh": 3.42}, "lowest_mixture_of_other_formulas": [{"formula": "Rh2O3", "space_group": "Pbcn", "share_of_atoms": 0.833, "formation_energy_eV_per_atom": -0.894, "structure_is_from": "the Materials Project"}, {"formula": "O2", "space_group": "C2/m", "share_of_atoms": 0.167, "formation_energy_eV_per_atom": -0.028, "structure_is_from": "the Materials Project"}], "energy_above_that_mixture_meV_per_atom": -151}, "measured": ["Measured on RhO2 (tetragonal, P42/mnm): density 7.2 g/cm³ (298 K).", "Measured on RhO2 (P42/mnm): density 7.2 g/cm³.", "Measured on RhO2 (P42/mnm): formation enthalpy -245 kJ/mol (extrapolated from measurements at 850 to 1,050 K, at 298 K, from a solid-state electrochemical cell's emf).", "Measured on RhO2 (P42/mnm): formation enthalpy -245 kJ/mol, or -0.846 eV per atom (extrapolated from measurements at 850 to 1,050 K, at 298 K, from a solid-state electrochemical cell's emf)."], "notes_on_the_results": {"notes": ["The crystal lies 56 meV per atom above another structure of this formula, a measured one (COD 1538934) in space group P4_2/mnm. That structure has a formation energy of −0.956 eV per atom and 10.4 Å³ per atom, and is listed with 6 atoms in its primitive cell. On its own mesh of k-points, that structure's gap is zero in r²SCAN (a full calculation may find another magnetic order, and a gap that differs by about 1 eV)."]}, "run_times": {"relaxation_and_ground_state": ["r²SCAN single point, 5 runs (12 atoms): from 6 s (250 k-points, light settings) to 21 s (864 k-points, spin-polarised) on 4 vCPUs (AMD EPYC), summing to 52 s.", "r²SCAN single point, 6 runs (spin-polarised, light settings): from 7 s (12 atoms, 250 k-points) to 15 s (24 atoms, 128 k-points) on 16 vCPUs (AMD EPYC), summing to 69 s.", "r²SCAN relaxation, 4 runs (spin-polarised, 4 steps): from 6 s (12 atoms, 432 k-points) to 35 s (24 atoms, 432 k-points) on 16 vCPUs (AMD EPYC), summing to 93 s.", "r²SCAN single point (12 atoms, 864 k-points, spin-polarised): 48 s on 16 vCPUs (AMD EPYC).", "r²SCAN relaxation (12 atoms, 864 k-points, spin-polarised, 5 steps): 2.5 min on 16 vCPUs (AMD EPYC).", "r²SCAN single point with band energies, 2 runs (12 atoms, 864 k-points, spin-polarised): 6 s (bands at 11 k-points) and 13 s (bands at 121 k-points) on 16 vCPUs (AMD EPYC).", "Together these used 1.8 vCPU-hours."]}}